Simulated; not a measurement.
{"formula": "AgI2Br", "space_group": "P2_1/c", "property": "electric field gradients and quadrupole couplings", "method": {"name": "r²SCAN+rVV10", "program": "dft", "known_error": "In our tests on 74 crystals, 83 quadrupole couplings of various elements lay typically 10% from the measured ones, and within 25% four times in five, though small ones can be far off."}, "notes": ["The gradients are for atoms at rest. Vzz is the tensor's principal value of largest size. A coupling is the size of eQVzz/h, for the isotope's tabulated quadrupole moment Q (Stone, IAEA, INDC(NDS)-0833, 2021). A site's number counts its element's sites in the structure's order.", "Spin–orbit coupling is left out, which can move the gradients at and beside I. In our tests it moved some heavy elements' by next to nothing, and Bi's in Bi₂Se₃ by over half.", "The remaining notes are on the crystal's structure and ground state.", "With spin–orbit coupling a gap in r²SCAN+rVV10 is usually too narrow, so it needn't be nearer the real one than the gap without."], "caution": "The crystal's structure or ground state is in some doubt; see the notes after the results.", "values": {"sites": {"Ag": {"Vzz_1e21_V_per_m2": -4.18, "asymmetry": 0.53}, "I1": {"Vzz_1e21_V_per_m2": 89.7, "asymmetry": 0.37, "isotope": "127I", "quadrupole_coupling_size_MHz": 1492, "highest_NQR_line_MHz": 436}, "I2": {"Vzz_1e21_V_per_m2": 134, "asymmetry": 0.27, "isotope": "127I", "quadrupole_coupling_size_MHz": 2224, "highest_NQR_line_MHz": 657}, "Br": {"Vzz_1e21_V_per_m2": 27.9, "asymmetry": 0.15, "Vzz_axis": "towards a neighbouring I", "isotope": "79Br", "quadrupole_coupling_size_MHz": 208, "highest_NQR_line_MHz": 105}}}, "structure": {"cell": {"a": 8.272, "b": 4.442, "c": 15.819, "beta": 112.95}, "sites": [["Ag", "4e", 0.2005, 0.1359, 0.2399], ["I", "4e", 0.2403, -0.0241, 0.6072], ["I", "4e", 0.4389, 0.7377, 0.8792], ["Br", "4e", 0.1241, 0.0519, 0.8722]], "relaxed_in": "r²SCAN+rVV10", "starting_structure": "a calculated one from the Alexandria database"}, "ground_state": {"method": "r²SCAN+rVV10", "program": "dft", "energy_above_hull_meV_per_atom": 43, "magnetic_order": "none"}, "notes_on_the_results": {"notes": ["By Löwdin's projections, Br's p orbital along the axis of Vzz holds 1.65 electrons, and the two across it 1.90 each on average. These counts move charge from anions to cations, so they compare only between sites with like neighbours, and to about 0.03 electron. In our tests such counts followed large changes of a gradient, but not always those of about 10%.", "The remaining notes are on the crystal's structure and ground state.", "At its size, the gap in r²SCAN+rVV10 is typically 20 to 40% too narrow, by our tests, and can be under half the real one."]}, "run_times": {"this_property": ["r²SCAN+rVV10 single point with electric field gradients (16 atoms, 84 k-points): 20 s on 16 vCPUs (Intel Xeon).", "r²SCAN+rVV10 single point (16 atoms, 84 k-points): 29 s on 16 vCPUs (Intel Xeon).", "Together these used 13 vCPU-minutes."]}}